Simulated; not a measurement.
{"formula": "Ba2As6O11", "space_group": "P1", "property": "second-order optical susceptibility", "method": {"name": "r²SCAN perturbation theory to third order, for the electrons at low frequency with the ions held", "program": "The DFT code, with our own scripts for the figures over directions", "known_error": "In our tests on 17 crystals with gaps over 1.5 eV in r²SCAN, a main entry was typically 15% from the one measured with infrared light and at worst 3 times it, in NaNO₂, and small entries were far rougher."}, "notes": ["The response has local fields but no excitons, and keeps r²SCAN's own gap, which is about 3.7 eV on its k-mesh, though a mesh can miss the band edges.", "d is half of χ⁽²⁾, in Voigt's notation with x along a and y in the plane of a and b. Symmetry, and Kleinman's at low frequency, gives the entries that aren't listed, and all change sign in the inverted crystal.", "A powder's d is Kurtz and Perry's root mean square over orientations, which ignores phase matching. The largest d is a size, without its sign.", "Miller's ratio is the powder's d over the cube of the mean linear susceptibility.", "The remaining notes are on the crystal's structure and ground state.", "The gap in r²SCAN is typically 20 to 30% too narrow, by our tests."], "structure": {"cell": {"a": 5.278, "b": 7.129, "c": 9.105, "alpha": 71.04, "beta": 86.42, "gamma": 82.83}, "sites": [["Ba", "1a", 0, 0, 0], ["Ba", "1a", 0.4692, 0.6168, 0.8624], ["As", "1a", 0.0404, 0.897, 0.5439], ["As", "1a", 0.4887, 0.7026, 0.3467], ["As", "1a", 0.499, 0.1804, 0.2658], ["As", "1a", 0.507, 0.166, 0.7059], ["As", "1a", 0.969, 0.4379, 0.1805], ["As", "1a", 0.9818, 0.4286, 0.6164], ["O", "1a", 0.1142, 0.9579, 0.7], ["O", "1a", 0.2365, 0.71, 0.2395], ["O", "1a", 0.2379, 0.2655, 0.1332], ["O", "1a", 0.2361, 0.3325, 0.7545], ["O", "1a", 0.3532, 0.7672, 0.5164], ["O", "1a", 0.5249, 0.9853, 0.881], ["O", "1a", 0.597, 0.9484, 0.2354], ["O", "1a", 0.7231, 0.3052, 0.1222], ["O", "1a", 0.7378, 0.3207, 0.753], ["O", "1a", 0.9052, 0.6612, 0.6535], ["O", "1a", 0.964, 0.62, 0.0066]], "relaxed_in": "r²SCAN", "starting_structure": "a calculated one from the Alexandria database"}, "values": {"powder_d_pm_per_V": 1.43, "largest_d_with_pump_and_harmonic_polarised_alike_pm_per_V": 3.22, "light_polarised_for_that_d": "at θ = 54° from z and φ = 101° from x", "d_pm_per_V": {"d22": 1.42, "d32": 1.39, "d23": 0.81, "d11": -0.81, "d13": -0.38, "d33": 0.37, "d14": -0.28, "d16": 0.26, "d31": -0.23, "d12": -0.11}, "refractive_indices_for_light_polarised": {"at θ = 12° from z and φ = 81° from x": 1.821, "at θ = 84° from z and φ = −40° from x": 1.937, "at θ = 80° from z and φ = −131° from x": 1.974}, "miller_ratio_pm_per_V": 0.077}, "ground_state": {"method": "r²SCAN", "program": "dft", "energy_above_hull_meV_per_atom": 0, "magnetic_order": "none"}, "run_times": {"this_property": ["r²SCAN DFPT Raman tensors and χ⁽²⁾ with their ground state (19 atoms, 18 k-points, 36-point k-mesh for the density and further k-points of its own for the field's response): 3.2 min on 16 vCPUs (Intel Xeon)."]}}